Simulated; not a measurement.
{"formula": "Cu2MoSe4", "space_group": "P-42m", "property": "point defect", "of": {"defect": "Sm on Cu's site"}, "method": {"name": "HSE06 supercell at one k-point, with the atoms held where r²SCAN+rVV10 left them after a search in PBEsol, and corrected for its size, with the 4f electrons of Sm held in the core, as many as Sm³⁺ has, with a higher spin's energy counted from its closed shell's by a second code", "program": "VASP 6.6.1, with our DFT code for the band gap and the permittivities, our DFT code for the energy of a higher spin against its closed shell, and pydefect 0.10.1 for the correction", "known_error": "This sort of defect wasn't checked systematically, but donors' levels deeper than 0.1 eV were 0.3 eV from measured ones on average, and anion vacancies' 0.5 eV; any level at which the 4f shell of Sm gains or loses an electron is missing, and so is any charge that needs one. None of those checks against measurement had a state whose energy was counted from its closed shell's by a second code, as one is here."}, "notes": ["Charges from +2 to 0 were calculated, in a supercell of 56 atoms whose images lie 11.0 Å apart. There, at one mean-value k-point, away from Γ, VASP relaxed eleven defect structures with PBEsol, and then, with r²SCAN+rVV10, the best at each charge that the defect held. A relaxation stops, often at its first step in the second functional, once it is predicted to gain under 4 meV more in the first or 8 meV in the second, and that gain is counted. One that runs out of steps may have up to 50 meV left. The size correction (after Kumagai and Oba) uses a static permittivity of 6.4 to 8.6 by axis.", "The remaining notes are on the crystal's structure and ground state.", "r²SCAN+rVV10 puts Cu's and Ag's filled d levels too high, so such a compound's gap is typically 0.6 to 1.1 eV too narrow, and can close."], "caution": "Some of these results are doubtful; see the notes after them.", "structure": {"cell": {"a": 5.497, "c": 5.48}, "sites": [["Cu", "2e", 0.5, 0, 0], ["Mo", "1a", 0, 0, 0], ["Se", "4n", 0.2441, 0.2441, 0.2566]], "relaxed_in": "r²SCAN+rVV10", "starting_structure": "a calculated one from the Alexandria database"}, "values": {"host_band_gap_eV": 1.35, "stable_charges": [2, 1, 0], "further_charges_may_be_stable": true, "transition_levels": [{"charges": "+2/+1", "above_valence_band_eV": 0.41, "below_conduction_band_eV": 0.95}, {"charges": "+1/0", "above_valence_band_eV": 1.11, "below_conduction_band_eV": 0.24}]}, "ground_state": {"method": "r²SCAN+rVV10", "program": "our DFT code", "energy_above_hull_meV_per_atom": 45, "magnetic_order": "none"}, "notes_on_the_results": {"notes": ["VASP then ran HSE06 on three of the defect's structures and on the perfect cell, with the atoms held. Those are the states that were stable in r²SCAN or might become so, and the hybrid hasn't tested any other charge. The valence-band top is the perfect cell's highest level, moved by r²SCAN's step from its k-point to the true top, and the gap of 1.4 eV is HSE06's by our DFT code.", "As the Fermi level rises through the gap, the defect's charge goes from +2 to +1, then 0. (+2/+1) lies 0.41 eV above the valence-band top and 0.95 eV below the conduction-band bottom. (+1/0) lies 1.11 eV above the valence-band top and 0.24 eV below the conduction-band bottom. No negative state was found to be stable in the gap.", "Counting from the valence-band top, the study from r²SCAN+rVV10's energies, in the same gap, has (+2/+1) at 0.43 eV; (+1/0) at 1.13 eV.", "At a charge of +2, it has 6 Se at 2.76 to 3.21 Å and 2 Cu at 3.17 to 3.35 Å, where Cu had 4 Se at 2.40 Å and 2 Mo at 2.75 Å (of which 2 Mo are now 3.38 to 3.68 Å away and 1 Se is now 3.67 Å away), and lies 2.1 Å off the site, and 2 Se atoms have moved 0.7 to 0.9 Å off their sites. At a charge of +1, with one unpaired electron and 64% of the atoms' spin on one Mo, it has 5 Se at 2.77 to 3.26 Å, 1 Mo at 3.15 Å and 1 Cu at 3.16 Å, where Cu had 4 Se at 2.40 Å and 2 Mo at 2.75 Å (of which 1 Mo is now 3.62 Å away and 1 Se is now 3.49 Å away), and lies 1.8 Å off the site, and one Se atom has moved 0.9 Å away from the defect's site. At a charge of 0, with two unpaired electrons and 63% of the atoms' spin on two Mo and one Sm, it has 6 Se at 2.79 to 3.27 Å, 2 Mo at 3.18 to 3.24 Å and 2 Cu at 3.27 to 3.33 Å, where Cu had 4 Se at 2.40 Å and 2 Mo at 2.75 Å, and lies 1.5 Å off the site, and 2 Se atoms have moved 0.7 to 0.9 Å away from the defect's site.", "Where a closed shell's last filled and first empty orbitals lay close in energy and were at least partly localised, our DFT code relaxed it in r²SCAN+rVV10 both without spin and as a triplet. For the charge of 0, where they lay 0.25 eV apart, the triplet was then relaxed in VASP too, and there it lies 0.01 eV lower than the closed shell, and so takes its place. So the spin at 0 is unsure in r²SCAN+rVV10. Our DFT code then ran HSE06 on both spins, each held at its own structure in r²SCAN+rVV10. The higher spin's energy is VASP's for the closed shell plus our DFT code's difference, and its atoms' spins are our DFT code's, by Hirshfeld's partition. In HSE06 the triplet at 0 is 0.17 eV lower than the closed shell, and takes its place. At the closed shell's structure instead, the triplet lies 0.11 eV lower than the closed shell. No state with opposed spins and no net moment was sought.", "The 4f electrons of Sm are held in the core, so any band edge, level or trapping that they would bring is left out. No run was made at a negative charge, since the search stops where PBEsol shows no level of the defect's own for more electrons, so such a state isn't ruled out.", "Each charge's spin was chosen at a k-point that splits degenerate levels, and in PBEsol unless another came close there or a triplet was run as above, so a higher one may be the true one. At a charge of +2 it has moved so far that it is really an interstitial beside a vacancy. Only the nearest neighbours are listed, so longer bonds may be left out.", "The remaining notes are on the crystal's structure and ground state.", "Another structure of this formula, one built by analogy with a form of Cu₂WSe₄, in space group I-42m, lies 8 meV per atom below the crystal."]}, "run_times": {"this_property": ["Our DFT code, r²SCAN single point, 2 runs (7 atoms): 7 s (54 k-points) and 14 s (250 k-points) on 4 vCPUs (AMD EPYC).", "Our DFT code, r²SCAN single point with band energies, 4 runs (7 atoms): from 11 s (108 k-points, bands at 4 k-points) to 22 s (128 k-points, bands at 99 k-points) on 4 vCPUs, summing to 61 s.", "Our DFT code, HSE06 single point with band energies (7 atoms, 5×5×5 k-mesh, bands at 6 k-points): 60 s on 16 vCPUs (AMD EPYC).", "Our DFT code, r²SCAN DFPT Γ-point phonons, permittivity and Born charges with their ground state (7 atoms, 128 k-points, further k-points of its own for the field's response): 34 s on 16 vCPUs (AMD EPYC).", "pydefect, finite-size charge corrections, 10 runs: 2 to 3 s each on 4 vCPUs, summing to 22 s.", "Our DFT code, r²SCAN+rVV10 relaxation of a supercell's atoms, to compare its spins, 2 runs (56 atoms, 1 k-point): 2.3 min (2 steps) and 9.2 min (spin-polarised, 4 steps) on 4 vCPUs (Intel Xeon).", "Our DFT code, HSE06 single point of a supercell, to compare its spins, 3 runs (56 atoms, 1 k-point): from 7.0 min to 17 min (spin-polarised) on 4 vCPUs (Intel Xeon), summing to 32 min.", "Its runs, timed or not, include those on the perfect crystal, and the semilocal search for the defect's structures."]}}